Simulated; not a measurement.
{"formula": "MnSn2", "space_group": "I4/mcm", "property": "relaxed structure and ground state", "method": {"name": "r²SCAN", "program": "ABINIT 10.8.3", "in_general": "The crystal is relaxed with density functional theory in ABINIT, a plane-wave PAW code, using r²SCAN, a meta-GGA functional, with spin. DFT starts from a learned potential's guess (PET-MAD or PET-OMat) where that lies near the starting structure, and from the starting structure too where the guess goes far. A few collinear magnetic orders are tried wherever a moment survives, and the relaxation keeps the starting symmetry unless such an order lowers it. All this is at 0 K, for perfectly ordered crystals, without zero-point energy, spin–orbit coupling, a Hubbard U or long-range dispersion forces. ABINIT's PAW files are the JTH set, which was made with PBE.", "caveats": ["Grey tin, the reference for Sn, really lies about 0.02 eV per atom below white tin, the metal (Mehl et al., arXiv:2010.07168), and r²SCAN makes that 0.13. So a metal's formation energy can be about 0.1 eV too high for each Sn atom, as our fit to measured intermetallics also finds, with a wide scatter. That changes its energy above competing phases only as far as elemental Sn is one of those competing phases.", "In our tests r²SCAN made most magnetic metals' net moments too large, a few by over half. A weak moment can be several times too large, and even a large one may not be real."]}, "notes": ["Grey tin, the reference for Sn, really lies about 0.02 eV per atom below white tin, the metal (Mehl et al., arXiv:2010.07168), and r²SCAN makes that 0.13. So a metal's formation energy can be about 0.1 eV too high for each Sn atom, as our fit to measured intermetallics also finds, with a wide scatter. That changes its energy above competing phases only as far as elemental Sn is one of those competing phases.", "In our tests r²SCAN made most magnetic metals' net moments too large, a few by over half. A weak moment can be several times too large, and even a large one may not be real."], "structure": {"cell": {"a": 6.757, "c": 5.687}, "sites": [["Mn", "4a", 0, 0, 0.25], ["Sn", "8h", 0.1629, 0.6629, 0]], "relaxed_in": "r²SCAN", "starting_structure": "a measured one from the Crystallography Open Database", "before_relaxation": {"space_group": "I4/mcm", "cell": {"a": 6.644, "c": 5.421}, "sites": [["Mn", "4a", 0, 0, 0.25], ["Sn", "8h", 0.1614, 0.6614, 0]]}}, "values": {"volume_Å3_per_atom": 21.63, "density_g_per_cm3": 7.48, "formation_energy_eV_per_atom": 0.021, "band_gap_eV": 0.0, "magnetic_order": "antiferromagnetic", "net_spin_moment_μB_per_formula_unit": 0.0, "largest_atomic_spin_moment_μB": 3.72}, "measured": ["Measured at 157 K: a = 6.644 Å and c = 5.421 Å (Dong and DiSalvo, Acta Crystallographica E, 2005; COD 2207460). The relaxed volume is 8.5% larger. In the measured cell, the relaxed fractional coordinates put every atom within 0.02 Å of its measured place."], "notes_on_the_results": {"notes": ["Relaxed MnSn₂: space group I4/mcm, 6 atoms in the primitive cell, 21.63 Å³ per atom, 7.48 g/cm³", "Neighbours: Mn has 2 Mn at 2.84 Å and 8 Sn at 2.90 Å. Sn has 4 Mn at 2.90 Å and 11 Sn at 3.11 to 3.60 Å.", "Formation energy: 0.021 eV per atom, from antiferromagnetic δ-Mn (space group Im-3m, lower in r²SCAN than its usual form) and grey Sn (space group Fd-3m).", "Magnetism: antiferromagnetic, with no net moment. Spins are opposed in half of the Mn–Mn pairs at 2.84 Å. The moments within atomic spheres, whose radii are about 0.4 of each atom's shortest bond and so grow with it, are Mn ±3.72 μB.", "This is the lowest state found from nine collinear starts. On the structure to which parallel spins first relaxed, rougher runs with fewer k-points give the states these energies in meV per Mn, by the share of Mn–Mn pairs that are opposed: this order (half at 2.84 Å and all at 4.78 Å), −57; none at 2.84 Å and half at 4.78 Å, −27; all at 2.84 Å and all at 4.78 Å, −22; parallel, 0. With the full k-points, this state lies 62 meV per Mn below parallel spins. Relaxing this state failed or led to another, so its structure is not its own minimum. The list leaves out further states, from +21 up.", "Band gap (r²SCAN): none, so it is a metal. The density of states at the Fermi level, averaged over about 0.1 eV, is 0.42 per eV per atom."]}, "run_times": {"this_calculation": ["ABINIT, r²SCAN single point, 15 runs (spin-polarised): from 2.3 min (6 atoms, 45 k-points, light settings) to 58 min (24 atoms, 108 k-points) on 16 vCPUs, summing to 6.3 h.", "The learned potential PET-OMat, finite-difference Hessian to precondition DFT's relaxation, 7 runs: from 10 s (6 atoms) to 11 s (12 atoms) on 4 vCPUs, summing to 72 s.", "ABINIT, r²SCAN relaxation, 6 runs (spin-polarised): from 11 min (6 atoms, 192 k-points, 3 steps) to 5.1 h (12 atoms, 96 k-points, 4 steps) on 16 vCPUs, summing to 10 h.", "ABINIT, r²SCAN relaxation, unfinished (24 atoms, 75 k-points, spin-polarised): 8.0 h on 16 vCPUs (AMD EPYC).", "ABINIT, r²SCAN single point with band energies (24 atoms, 108 k-points, bands at 43 k-points, spin-polarised): 1.7 h on 16 vCPUs (AMD EPYC).", "Together these used 418 vCPU-hours."]}}